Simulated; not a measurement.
{"film": "amorphous Al₂SiO₅", "guest": "Ir", "charge": "0", "method": "Plane-wave PAW DFT in our DFT code, at Γ, in fixed periodic cells with one added atom of the guest. Many starts were proposed by a learned potential, and r²SCAN found every structure here, with a cutoff of 330 eV, coarse grids and a held total spin. Energies are single points at those structures, with a free spin and the program's search for lower electronic states, in r²SCAN, r²SCAN+rVV10 and PBEsol at 570 eV, and in HSE06 and DD-PBE0 at 510 eV. (The cutoffs are smooth, and the program's warnings quote their upper ends, 10% higher.) Another method may prefer another site, spin or path than r²SCAN's. DD-PBE0 is PBE0 with 1/ε∞ of exact exchange, here 0.39. A full shell with a wide gap was tested for a magnetic state only in r²SCAN. There is no spin–orbit coupling, and no thermal or zero-point term. A cell's highest filled and lowest empty Kohn–Sham levels are given where they lie at the guest, shifted for its images, which can put them outside the gap.", "cells": "The film is modelled by 6 periodic cells, with no surface, which were chosen from 8 for a low energy, a wide gap and few dangling bonds. First the learned potential PET-MAD-S 1.6 quenched them from the melt at a median rate of about 70 K/ps, with springs to keep hot anions from pairing. r²SCAN, in an earlier build of our DFT code, then aged each by keeping whichever of over 100 local disturbances lowered it, and r²SCAN+rVV10 relaxed it to zero stress. This record uses 2 of them.", "check_against_measurements": "This film and charge haven't been checked. In the method's main check, which it missed, singly charged ions' barriers in SiO₂ and As₂Se₃ were about a quarter too low. Six looser comparisons were from 56% too low to 31% too high, and four disputed or doubtful measurements were missed by factors of 2 to 9.", "known_errors": "Cells' barriers scatter by a median 21% of their mean. A missed chain leaves a barrier too high, and a missed site too low. Searched twice as hard from another seed, 11 barriers under 2.8 eV moved by a mean of 7% (37% at worst). Higher ones are usually too high: 11 moved by a mean of 12% (39% at worst), mostly downwards. The RPA, at r²SCAN's structures, differed from 113 full shells' barriers by a mean of 4%, and VASP's r²SCAN from 14 barriers by 1%. In cells four times as large, 9 barriers at charge +1 moved by a mean of 1.4%, and 3 other saddles weren't found again. Real films have rarer and deeper traps, and other defects, than a few small cells do.", "film_alone": {"atoms_in_a_cell": {"Al": 28, "O": 70, "Si": 14}, "density_g_per_cm3": 2.85, "r²SCAN_permittivity_at_Γ_as_a_median_of_three_cells": {"static": 6.53, "optical": 2.55}, "gap_at_Γ_eV": {"r²SCAN": 4.64, "r²SCAN+rVV10": 4.55, "PBEsol": 3.92, "HSE06": 5.75, "DD-PBE0": 7.94}}, "definitions": "A cell's barrier is the highest top on the lowest chain of hops found that takes the guest from its lowest site to a site at least 10 Å away, and counts from the lowest site. The search, in r²SCAN, pulled the guest from the low sites in many directions, ran elastic bands between some of them, converged the saddles that mattered, and relaxed to both sides of each. The other methods were run only at the first site and r²SCAN's one or two highest tops, so they can miss their own highest. It's that atom's own barrier, with no field and no other defect. The charge is the whole cell's, and the barrier has no correction for its images. The film's strain energy is that of its atoms as they stand, with the guest taken away, over the untouched film. Its lasting change compares the last site with the first, each emptied and relaxed. Two of the film's atoms count as bonded up to 0.33 Å over their covalent radii's sum, unless both are Si, Ge, B or P and they share two or more N, O or C neighbours. A bond is listed as broken or made only if their distance also changes by over 0.5 Å, and a metal's contacts with metals, Si or Ge aren't listed.", "this_charge's_mean_energy_over_the_stablest_at_mid-gap_eV": {"r²SCAN": 0.0, "HSE06": 0.24}, "mean_barrier_eV": {"r²SCAN": 2.27, "r²SCAN+rVV10": 2.27, "PBEsol": 2.1, "HSE06": 2.18, "DD-PBE0": 2.12}, "methods_spread_percent_of_r²SCAN's": 7, "methods_agree_on_the_cells'_order": true, "rates": {"about": "log₁₀ of the rate a second of such a move, from each method's mean barrier, with an assumed prefactor of 10¹³ a second, no field, and the film and the charge unchanged. An error of 0.2 eV is 1.5 powers of ten at 400 °C.", "100 °C": {"r²SCAN": -17.7, "r²SCAN+rVV10": -17.7, "PBEsol": -15.4, "HSE06": -16.4, "DD-PBE0": -15.6, "r²SCAN's_slowest_and_fastest_cells": [-21.8, -13.5]}, "400 °C": {"r²SCAN": -4.0, "r²SCAN+rVV10": -4.0, "PBEsol": -2.7, "HSE06": -3.3, "DD-PBE0": -2.9, "r²SCAN's_slowest_and_fastest_cells": [-6.3, -1.7]}}, "by_cell": {"cell 1": {"search": "11 paths that a learned potential proposed, 589 pulls (48 of them drawing together atoms of the film that had lost a bond) and 13 bands met 213 sites and 71 converged saddles, in 19,535 force calls, of which the last 3,900 gained little or nothing.", "barrier_eV": {"r²SCAN": 1.96, "r²SCAN+rVV10": 1.98, "PBEsol": 1.84, "HSE06": 1.83, "DD-PBE0": 1.71}, "r²SCAN": {"lowest_site": {"film's_bonds_changed": {"broken": {"Al–O": 3, "Si–O": 2}, "made": {"Al–O": 3, "Si–O": 1}}, "neighbours_Å": "O 2.04, O 2.09, Si 2.23, Si 2.43, O 2.51", "guest's_Bader_charge_e": -0.28, "cell's_moment_μB": 1.0, "guest's_Hirshfeld_moment_μB": 0.76, "highest_filled_level": {"over_the_film's_valence_edge_eV": 1.43, "share_on_the_guest": 0.6}, "lowest_empty_level": {"over_the_film's_valence_edge_eV": 3.22, "share_on_the_guest": 0.67}, "film's_strain_energy_eV": 4.05, "atoms_within_3.6_Å_of_the_guest_xyz": "O 0.56 1.01 -1.68; O -0.56 -1.00 1.74; Si -1.87 1.21 0.02; Si -1.41 -1.89 0.59; O -1.36 -1.80 -1.10; Al 0.29 2.59 -0.96; O 1.37 -1.33 -2.19; O 1.33 2.54 0.54; O -1.38 2.68 -0.43; O -0.40 1.58 2.59; Al -0.17 -2.24 -2.30; Al 2.10 0.36 -2.43; O -3.03 0.62 -0.97; Al -0.54 -0.06 3.25; O -2.66 1.23 1.51; O -2.95 -1.38 0.81; Al 2.22 -2.49 -1.14"}, "highest_top": {"distance_from_the_lowest_site_Å": 2.8, "film's_bonds_changed_since_then": {"broken": {"Al–O": 2, "Si–O": 1}, "made": {"Al–O": 3, "Si–O": 1}}, "neighbours_Å": "O 2.05, Si 2.18, O 2.22, O 2.33, O 2.67", "guest's_Bader_charge_e": -0.2, "cell's_moment_μB": 1.0, "guest's_Hirshfeld_moment_μB": 0.79, "highest_filled_level": {"over_the_film's_valence_edge_eV": 2.19, "share_on_the_guest": 0.71}, "lowest_empty_level": {"over_the_film's_valence_edge_eV": 3.77, "share_on_the_guest": 0.7}, "film's_strain_energy_eV": 4.74, "atoms_within_3.6_Å_of_the_guest_xyz": "O -1.40 1.10 -1.02; Si -0.43 0.73 2.00; O 1.86 0.88 0.83; O 0.06 -2.07 1.08; O 0.58 -2.10 -1.54; Al 1.31 -2.51 -0.03; Al -2.68 1.08 0.20; Si -0.50 1.87 -2.16; O -2.10 0.83 1.93; O 0.47 -0.31 2.93; O 0.84 1.13 -2.66; O 2.71 -1.45 0.21; Si -0.07 -1.84 2.70; O 0.05 2.25 2.49; Al 1.68 2.41 1.64; Al 3.36 0.27 0.02; O -3.52 -0.48 0.34"}, "hops": [{"top_eV": 1.63, "neighbours_at_the_top_Å": "O 1.94, O 2.21, Si 2.23", "next_site_eV": 0.56, "neighbours_there_Å": "O 1.95, O 2.03, Si 2.18, O 2.61, Al 3.11", "guest_moves_Å": 2.8, "film's_largest_move_Å": 1.5, "lesser_sites_passed": 2}, {"top_eV": 1.96, "neighbours_at_the_top_Å": "O 2.05, Si 2.18, O 2.22, O 2.33, O 2.67", "next_site_eV": 0.84, "neighbours_there_Å": "O 1.98, O 2.01, Si 2.47, Al 2.57", "guest_moves_Å": 2.2, "film's_largest_move_Å": 0.8}, {"top_eV": 1.68, "neighbours_at_the_top_Å": "O 2.10, O 2.24, O 2.49, Al 2.54, Si 3.00", "next_site_eV": 0.25, "neighbours_there_Å": "O 1.94, O 2.08, Si 2.26, Al 2.42", "guest_moves_Å": 3.0, "film's_largest_move_Å": 1.3, "lesser_sites_passed": 4}, {"top_eV": 1.26, "neighbours_at_the_top_Å": "O 2.04, O 2.18, Si 2.37, Al 2.42, O 2.46, O 2.65", "next_site_eV": 0.57, "neighbours_there_Å": "O 2.00, O 2.14, O 2.24, Si 2.32, Al 2.51, Al 2.62", "guest_moves_Å": 0.9, "film's_largest_move_Å": 1.6, "lesser_sites_passed": 1}, {"top_eV": 1.87, "neighbours_at_the_top_Å": "O 2.00, O 2.20, O 2.26, Si 2.33, Al 2.43, Al 2.53, O 2.66", "next_site_eV": 0.75, "neighbours_there_Å": "O 1.92, O 2.06, Si 2.26, Al 2.58, Al 2.94", "guest_moves_Å": 1.6, "film's_largest_move_Å": 0.7}, {"top_eV": 1.73, "neighbours_at_the_top_Å": "O 2.01, O 2.44, O 2.46, Si 2.51, Al 2.95", "next_site_eV": 1.35, "neighbours_there_Å": "O 1.95, O 2.24, Al 2.60", "guest_moves_Å": 2.4, "film's_largest_move_Å": 1.0, "lesser_sites_passed": 3}], "film's_bonds_changed_at_the_end": {"broken": {"Al–O": 5, "Si–O": 1}, "made": {"Al–O": 5, "Si–O": 2}}, "lasting_change_in_the_film_eV": -1.15}}, "cell 2": {"search": "6 paths that a learned potential proposed, 248 pulls and 9 bands met 113 sites and 27 converged saddles, in 7,740 force calls, of which the last 4,169 gained little or nothing.", "barrier_eV": {"r²SCAN": 2.57, "r²SCAN+rVV10": 2.57, "PBEsol": 2.37, "HSE06": 2.52, "DD-PBE0": 2.54}, "r²SCAN": {"lowest_site": {"film's_bonds_changed": "none", "neighbours_Å": "O 1.98, O 2.07, Al 2.52, Al 2.63", "guest's_Bader_charge_e": -0.29, "cell's_moment_μB": 1.0, "guest's_Hirshfeld_moment_μB": 0.83, "highest_filled_level": {"over_the_film's_valence_edge_eV": 1.67, "share_on_the_guest": 0.83}, "lowest_empty_level": {"over_the_film's_valence_edge_eV": 3.26, "share_on_the_guest": 0.75}, "film's_strain_energy_eV": 1.34, "atoms_within_3.6_Å_of_the_guest_xyz": "O -1.48 -1.20 -0.56; O 1.28 1.07 1.24; Al -0.34 1.80 1.73; Al -2.62 0.08 -0.02; Al 1.07 -2.10 1.17; O 2.64 -1.09 0.68; O 0.29 -3.04 -0.12; Si 2.66 0.27 1.64; O -0.15 -2.16 2.36; O -1.66 0.93 2.59; Al -0.20 3.00 -1.17; O 1.48 2.76 -0.91; O -0.74 3.14 0.57; O -2.85 1.79 0.04; O 1.03 -2.11 -2.55; Al -1.72 -2.97 -0.50"}, "highest_top": {"distance_from_the_lowest_site_Å": 7.2, "film's_bonds_changed_since_then": "none", "neighbours_Å": "O 2.01, O 2.04, Al 2.39, Al 3.20", "guest's_Bader_charge_e": -0.2, "cell's_moment_μB": 1.0, "guest's_Hirshfeld_moment_μB": 0.84, "highest_filled_level": {"over_the_film's_valence_edge_eV": 1.86, "share_on_the_guest": 0.78}, "lowest_empty_level": {"over_the_film's_valence_edge_eV": 3.14, "share_on_the_guest": 0.75}, "film's_strain_energy_eV": 1.83, "atoms_within_3.6_Å_of_the_guest_xyz": "O -1.10 1.63 -0.44; O 1.40 -1.48 0.20; Al -1.89 0.90 1.16; Si 2.02 -0.67 -1.19; Si -0.80 1.36 -2.03; O 1.03 1.75 2.08; O 2.60 0.81 -1.03; O 1.12 -1.16 -2.42; O -1.39 -0.14 2.68; O -1.54 0.03 -2.63; O -1.48 -2.46 1.07; Al -0.77 -1.83 2.50; Si 2.09 -1.75 1.70; O 0.60 1.67 -2.77; O -3.36 0.32 0.67; Al -0.01 -2.48 -2.39; O 0.90 -2.20 2.63"}, "hops": [{"top_eV": 1.83, "neighbours_at_the_top_Å": "O 2.02, Al 2.28, O 2.30", "next_site_eV": 1.14, "neighbours_there_Å": "O 1.93, O 2.02, Al 2.38, O 2.46", "guest_moves_Å": 2.5, "film's_largest_move_Å": 0.6}, {"top_eV": 1.68, "neighbours_at_the_top_Å": "O 2.05, O 2.18, O 2.24, O 2.48, Al 2.51, Al 2.59, Al 3.21", "next_site_eV": 1.11, "neighbours_there_Å": "O 2.05, O 2.12, O 2.52, Al 2.71", "guest_moves_Å": 1.7, "film's_largest_move_Å": 0.7, "lesser_sites_passed": 2}, {"top_eV": 2.14, "neighbours_at_the_top_Å": "O 2.20, Al 2.41, O 2.42, O 2.46, O 2.57", "next_site_eV": 1.4, "neighbours_there_Å": "O 2.05, O 2.05, O 2.35, Al 2.63", "guest_moves_Å": 2.9, "film's_largest_move_Å": 0.4, "lesser_sites_passed": 2}, {"top_eV": 2.15, "neighbours_at_the_top_Å": "O 1.96, O 2.12, O 2.36, Al 2.41", "next_site_eV": 0.72, "neighbours_there_Å": "O 2.06, O 2.09, Si 2.19, O 2.40", "guest_moves_Å": 3.5, "film's_largest_move_Å": 0.7, "lesser_sites_passed": 2}, {"top_eV": 2.52, "neighbours_at_the_top_Å": "O 2.01, Si 2.23, O 2.24, Si 2.88", "next_site_eV": 1.72, "neighbours_there_Å": "O 1.98, O 2.00, Si 2.20, Al 2.52, O 2.52", "guest_moves_Å": 3.2, "film's_largest_move_Å": 1.0, "lesser_sites_passed": 3}, {"top_eV": 2.57, "neighbours_at_the_top_Å": "O 2.01, O 2.04, Al 2.39, Al 3.20", "next_site_eV": 0.81, "neighbours_there_Å": "O 2.12, O 2.16, Al 2.32, O 2.49", "guest_moves_Å": 6.2, "film's_largest_move_Å": 1.4, "lesser_sites_passed": 5}], "film's_bonds_changed_at_the_end": {"broken": {"Al–O": 2}, "made": {"Al–O": 1}}, "lasting_change_in_the_film_eV": 0.0}}}, "run_times": ["further relaxations at one charge, in r²SCAN at the searches' cutoff, in our DFT code, 2 runs (113 atoms): 118 to 135 s each on one H100.", "a stretch of the search for hops, in r²SCAN at the searches' cutoff, in our DFT code, 4 runs (113 atoms): 764 to 3,213 s each on one H100.", "searches for saddles and their ends with a learned potential, and not DFT, 4 runs (113 atoms): 421 to 704 s each on one shared H100.", "saddles from proposed paths, in r²SCAN at the searches' cutoff, in our DFT code, 2 runs (113 atoms): 161 to 466 s each on one H100.", "single points in r²SCAN, with the search for lower states, in our DFT code, 7 runs (112 to 113 atoms): 47 to 614 s each on 8 vCPUs (AMD EPYC 9755, AMD EPYC 9845).", "single points in r²SCAN, then r²SCAN+rVV10, then PBEsol, with the search for lower states, in our DFT code, 6 runs (113 atoms): 144 to 274 s each on 8 vCPUs (AMD EPYC 9755, Intel Xeon 6975P-C, Intel Xeon Platinum 8488C).", "single points in HSE06, then DD-PBE0, with the search for lower states, in our DFT code, 6 runs (113 atoms): 25 to 49 s each on one H100.", "relaxations of the film with the guest taken out, in r²SCAN at the searches' cutoff, in our DFT code, 2 runs (112 atoms): 202 to 301 s each on 4 vCPUs (AMD EPYC 9755).", "bands that could complete a lower chain, in r²SCAN at the searches' cutoff, in our DFT code (113 atoms): 149 s on one H100."]}